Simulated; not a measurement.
{"series": "P adatoms on faces of Au", "what_changes": "the face", "about": "These values are gathered from the members' own records, and the series may have further members that aren't given here. A pair of members is compared in the methods that have both. The methods disagree on it if two put it in opposite orders, each by more than any stated margin, and it's otherwise too close to tell if one is within that margin. Signs are counted likewise. A percentage is null where the mean size is within the margin. Agreement between methods doesn't show that they're right.", "quantities": [{"quantity": "barrier for hopping, in the easiest direction, in eV", "methods_and_checks": ["Plane-wave PAW in the DFT code. Sites and paths were searched on a learned potential that was corrected to each member's first method, and were converged in every semilocal one, while any hybrid's values are single points. A barrier for hopping is the highest saddle on the lowest route that was found from the adatom's lowest site to a copy of it, less that site's energy. On flat faces, mostly of metals, r²SCAN+rVV10's barriers have a median error of 26% against 87 measurements, which misses our mark of 20%."], "members": [{"member": "Au(100)", "r²SCAN+rVV10": 0.957, "PBEsol": 1.043, "RPBE": 0.877}, {"member": "Au(111)", "r²SCAN+rVV10": 0.402, "PBEsol": 0.383, "RPBE": 0.358}], "agreement": {"margin": 0.02, "all methods": {"on_each_member's_sign": {"agree": 2, "disagree": 0}, "on_each_pair's_order": {"agree": 1, "disagree": 0}}, "PBEsol against r²SCAN+rVV10": {"on_each_member's_sign": {"agree": 2, "disagree": 0}, "on_each_pair's_order": {"agree": 1, "disagree": 0}, "mean_difference": 0.0335, "mean_absolute_difference_as_percent_of_the_mean_size": 7.7, "mean_absolute_difference_in_changes_between_members_as_percent_of_their_mean_size": 18.9}, "RPBE against r²SCAN+rVV10": {"on_each_member's_sign": {"agree": 2, "disagree": 0}, "on_each_pair's_order": {"agree": 1, "disagree": 0}, "mean_difference": -0.062, "mean_absolute_difference_as_percent_of_the_mean_size": 9.1, "mean_absolute_difference_in_changes_between_members_as_percent_of_their_mean_size": 6.5}}}, {"quantity": "adsorption energy, in eV", "methods_and_checks": ["Plane-wave PAW in the DFT code. Sites and paths were searched on a learned potential that was corrected to each member's first method, and were converged in every semilocal one, while any hybrid's values are single points. An adsorption energy is from the clean slab and the free atom, and is negative where the atom binds. Against 26 measured adsorption energies of metal atoms, nearly all on metals, r²SCAN+rVV10's median error is 26% (0.53 eV; always guessing the measured median gives 15%), and it binds too strongly in 21. That misses our mark of 10%."], "members": [{"member": "Au(100)", "r²SCAN+rVV10": -4.093, "PBEsol": -4.594, "RPBE": -3.517}, {"member": "Au(111)", "r²SCAN+rVV10": -3.736, "PBEsol": -4.152, "RPBE": -3.236}], "agreement": {"margin": 0.02, "all methods": {"on_each_member's_sign": {"agree": 2, "disagree": 0}, "on_each_pair's_order": {"agree": 1, "disagree": 0}}, "PBEsol against r²SCAN+rVV10": {"on_each_member's_sign": {"agree": 2, "disagree": 0}, "on_each_pair's_order": {"agree": 1, "disagree": 0}, "mean_difference": -0.459, "mean_absolute_difference_as_percent_of_the_mean_size": 11.7, "mean_absolute_difference_in_changes_between_members_as_percent_of_their_mean_size": 23.8}, "RPBE against r²SCAN+rVV10": {"on_each_member's_sign": {"agree": 2, "disagree": 0}, "on_each_pair's_order": {"agree": 1, "disagree": 0}, "mean_difference": 0.538, "mean_absolute_difference_as_percent_of_the_mean_size": 13.7, "mean_absolute_difference_in_changes_between_members_as_percent_of_their_mean_size": 21.3}}}]}